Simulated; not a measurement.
{"formula": "Mg2Pb", "space_group": "Fm-3m", "property": "sound speeds, the Debye temperature, and rough estimates of the thermal conductivity", "method": {"name": "Christoffel's equation for sound, starting from the crystal as relaxed in optB86b-vdW", "program": "VASP 6.6.1", "run_in": "optB86b-vdW", "by_quantity": ["Debye temperature, longitudinal speed of sound, transverse speed of sound: optB86b-vdW, from the elastic constants"], "in_general": "The elastic constants, from strained cells in the ground state's own method, give the speeds and the Debye temperature. Cahill's model gives the conductivity of a glass, and Slack's formula a rough one for the crystal, with no scattering calculated and the anharmonicity guessed from Poisson's ratio. In our test on 51 measured crystals, with r²SCAN's elastic constants, Slack's was typically off by a factor of 2.6, either way. The ground state's own program gives the stresses. Our own scripts fit the elastic constants to them, and apply the published formulas."}, "values": {"longitudinal_sound_speed_of_a_polycrystal_in_km/s": 3.67, "shear_sound_speed_of_a_polycrystal_in_km/s": 2.19, "Debye_mean_of_the_sound_speeds_in_km/s": 2.42, "highest_sound_speed_in_any_direction_in_km/s": 3.78, "lowest_sound_speed_in_any_direction_in_km/s": 1.99, "acoustic_impedance_of_a_polycrystal_in_MRayl": 19.3, "Debye_temperature_from_the_elastic_constants_in_K": 240, "least_lattice_thermal_conductivity_at_300_K_by_Cahill's_model_in_W/(m_K)": 0.48, "lattice_thermal_conductivity_at_300_K_by_Slack's_formula_in_W/(m_K)": null}, "structure": {"cell": {"a": 6.864}, "sites": [["Mg", "8c", 0.25, 0.25, 0.25], ["Pb", "4a", 0, 0, 0]], "relaxed_in": "optB86b-vdW", "starting_structure": "a measured one from the Crystallography Open Database"}, "notes_on_the_results": {"notes": ["Sound, from the elastic constants by VASP's optB86b-vdW: in a polycrystal 3.67 km/s lengthwise and 2.19 in shear, from a bulk modulus of 37.2 GPa, a shear modulus of 25.1 GPa and a density of 5.25 g/cm³. Its acoustic impedance is 19.3 MRayl.", "The three waves' speeds in km/s are 3.51, 2.33 and 2.33 along a. Over all directions they range from 1.99 to 3.78.", "Debye temperature: 240 K, from a mean speed of 2.42 km/s, which is over the single crystal's directions and weights the slowest waves most.", "Cahill's model gives 0.48 W/(m K) at 300 K for the conductivity that its lattice would have as a glass, which is roughly the least that it could have.", "In optB86b-vdW it is a metal, whose electrons carry and scatter heat, so Slack's estimate is left out."]}, "run_times": {"this_calculation": ["The learned potential PET-OMat, finite-difference Hessian to precondition DFT's relaxation, 2 runs (3 atoms): 9 s each on 4 vCPUs (AMD EPYC).", "VASP, optB86b-vdW relaxation in a fixed cell for the elastic constants, 2 runs (3 atoms, 15×15×15 k-mesh, 3 steps): 4.4 to 5.8 min each on 16 vCPUs.", "Together these used 2.7 vCPU-hours."]}}